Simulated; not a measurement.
{"formula": "Ba6In5N", "space_group": "R-3c", "property": "surface energy and work function", "of": {"face": "(1 0 -1 1)", "terminations": ["In, with Ba at 0.18 Å beneath it as cut", "Ba, with In at 0.70 Å beneath it as cut"]}, "method": {"name": "r²SCAN on a slab", "program": "dft", "known_error": "In our r²SCAN tests on four faces of Fe and Ni, work functions were 0.25 to 1.0 eV too low, and Fe's mean surface energy matched measurement; other magnets' are untested."}, "notes": ["The slab was started in the crystal's magnetic order, and no other was tried at the face.", "The surface stress is rough: in our test on one face of a metal, it went from 0.8 to 1.9 N/m with the mesh and the thickness.", "The cut breaks 12.1 Ba–In (3.57 to 3.88 Å), 3.2 In–In (3.06 to 3.07 Å) and 1.6 Ba–N (2.78 Å) bonds per nm², for the two new faces together.", "The slab's two sides differ, so its energy and stress are their means, and any pair of numbers is in the order of the terminations.", "The slab is bare and stoichiometric. A learned potential (PET-OMat) chose its cut and starting positions, from which r²SCAN relaxed it, with its middle held. A reconstruction may have been missed, and no other thickness was tried."], "caution": "The crystal's structure or ground state is in some doubt; see the notes after the results.", "structure": {"cell": {"a": 8.276, "c": 44.361}, "sites": [["Ba", "36f", 0.0178, 0.4505, 0.2016], ["In", "12c", 0, 0, 0.1937], ["In", "18e", 0.7858, 0, 0.25], ["N", "6b", 0, 0, 0]], "relaxed_in": "r²SCAN", "starting_structure": "a measured one from the Crystallography Open Database", "slab": {"atoms": 48, "thickness_A": 14.2, "surface_cell": {"a": 8.28, "b": 15.54, "gamma": 105.4}}}, "values": {"mean_surface_energy_J_per_m2": 0.57, "work_function_eV": [2.56, 2.53], "mean_tensile_surface_stress_averaged_over_directions_N_per_m": 0.3, "outer_atoms_move_out_from_slab_middle_A": [{"In": -0.23}, {"Ba": -0.11}]}, "ground_state": {"method": "r²SCAN", "program": "dft", "energy_above_hull_meV_per_atom": 0, "magnetic_order": "ferromagnetic", "kind_of_order_is_decided_in_this_method": false}, "notes_on_the_results": {"notes": ["Another cut of this face gives 0.58 J/m², as the mean of its two sides.", "Another cut of this face gives 0.59 J/m².", "The remaining notes are on the crystal's structure and ground state.", "The magnetic order is undecided, since a rougher run with opposed spins, which are slight within the atomic spheres, ended near or below parallel spins and wasn't followed up. DFT often gives a metal weak moments that the real one lacks, so this one's may not be real."]}, "run_times": {"this_property": ["The learned potential PET-OMat, first guess at the structure, which DFT may not use (24 atoms): 8 s on 4 vCPUs (AMD EPYC).", "The learned potential PET-OMat, screening and relaxations of candidate slabs, 3 runs (at most 96 atoms): from 81 s (1 face) to 8.1 min (14 faces) on 16 vCPUs, summing to 12 min.", "r²SCAN relaxation in a fixed cell, 5 runs (48 atoms, 15 k-points, spin-polarised, cell with vacuum): from 3.7 min to 14 min (both of those: 6 steps) on 16 vCPUs (AMD EPYC), summing to 44 min.", "r²SCAN relaxation in a fixed cell (96 atoms, 9 k-points, spin-polarised, cell with vacuum, 6 steps): 14 min on 32 vCPUs (AMD EPYC).", "r²SCAN single point, 13 runs (spin-polarised): from 3.9 min to 25 min (both of those: 48 atoms, 28 k-points, cell with vacuum) on 16 vCPUs (AMD EPYC), summing to 2.1 h.", "r²SCAN single point (96 atoms, 16 k-points, spin-polarised, cell with vacuum): 38 min on 32 vCPUs (Intel Xeon).", "Together these used 77 vCPU-hours.", "These runs were for 6 cuts of its faces together."]}}